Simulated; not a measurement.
{"formula": "Rb3WO3F3", "space_group": "R3", "property": "spin–orbit splittings at the band edges", "method": {"name": "r²SCAN with spin–orbit coupling", "program": "dft", "known_error": "In our tests on 11 semiconductors with no atom heavier than tellurium, r²SCAN's split-off energies were typically 5% under the measured ones (in Carrier and Wei, arXiv:cond-mat/0403409), while its gaps are usually too narrow, and its spin splittings have had only one test against measurement (Sakano et al., arXiv:1205.3005)."}, "notes": ["The bands, and so the gap, were made self-consistent with spin–orbit coupling, with no atom moved.", "Coordinates of k are in the reciprocal axes of the conventional cell.", "The remaining notes are on the crystal's structure and ground state.", "In a wide-gap oxide of Ti, V, Nb, Ta, Mo or W, the gap in r²SCAN is typically 0 to 15% below the measured edge of absorption, by our tests."], "values": {"r²SCAN_gap_without_the_coupling_eV": 5.02, "r²SCAN_gap_with_the_coupling_eV": 4.93, "valence_top_at": "Γ", "conduction_bottom_at": "zone-boundary point k = (0, 0, 1.5)", "valence_spin_splitting_meV": 0, "valence_spin_splitting_coefficient_α_eV_Å": "under 0.05", "conduction_spin_splitting_meV": 0, "conduction_spin_splitting_coefficient_α_eV_Å": 0.06}, "structure": {"cell": {"a": 6.483, "c": 15.691}, "sites": [["Rb", "3a", 0, 0, 0], ["Rb", "3a", 0, 0, 0.2422], ["Rb", "3a", 0, 0, 0.5022], ["W", "3a", 0, 0, 0.7527], ["O", "9b", 0.0588, 0.4666, 0.4693], ["F", "9b", 0.1397, 0.7283, 0.3265]], "relaxed_in": "r²SCAN", "starting_structure": "a calculated one from the Open Quantum Materials Database"}, "ground_state": {"method": "r²SCAN", "program": "dft", "energy_above_hull_meV_per_atom": 0, "magnetic_order": "none"}, "notes_on_the_results": {"notes": ["Without the coupling, the valence edge at Γ has three levels within 185 meV. With it, the second pair of levels there lies 160 meV lower than the first, and the third 208 meV lower. The closest fit to one threefold level has a split-off energy of 62 meV. That doesn't count as a value, since unrelated levels can fit an energy so far under their spread by chance.", "Without the coupling, the conduction edge isn't a threefold level that lies clear of the other bands, so it gets no split-off energy.", "Spins at the valence edge: the band's two branches lie within 1 meV of each other. Near Γ they have no splitting that is linear in k, or one with a coefficient under 0.05 eV Å.", "Spins at the conduction edge: the band's two branches lie within 1 meV of each other. Near the zone-boundary point k = (0, 0, 1.5) they part by 2αk, with a linear coefficient α of 0.06 eV Å across [0 0 1] and next to nothing along it. The spins mix Rashba's pattern with a radial one. Their component along any one axis makes up at most 50% of their squared length, with each direction of k weighted by its splitting squared. Rashba's pattern makes up 37% of the spins' squared length, with the same weights."]}, "run_times": {"this_property": ["r²SCAN+SOC single point with band energies (10 atoms, 4×4×4 k-mesh, with a search for the band edges over many further k-points): 18 s on 16 vCPUs (Intel Xeon)."]}}